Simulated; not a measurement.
{"formula": "WNi14Zn", "space_group": "P4/mmm", "property": "relaxed structure and formation energy", "method": {"name": "r²SCAN", "program": "dft", "known_error": "On magnetic metals in our tests, it missed measured formation enthalpies by 0.08 eV per atom and volumes by 2% on average. Its competing phases and elements may have used any of our builds. Put on one zero, their energies agreed within 0.13 meV per atom in nine of ten, but about one magnetic run in fifty ended in another state."}, "notes": ["A learned potential took the relaxation's first steps, and DFT finished it. No distortion of lower symmetry was looked for, except any that an order of spins or orbitals brings, so the crystal may be unstable against one.", "The values with spin–orbit coupling rest on a further run, with no atom moved and the spins started along c. All the others leave it out.", "The hull is built from a list of measured and predicted phases of these elements, in the same method. Most of those were relaxed by a learned potential and then loosely by DFT, which in a few left the potential's cell as it was.", "In our tests the cohesive energies of 22 transition metals missed by 0.4 eV per atom on average, and a compound carries its elements' errors in proportion.", "The states at the Fermi level are averaged over about 0.1 eV.", "A label such as Ni1 counts that element's sites, in the structure's order.", "The formation energy is relative to bcc W, ferromagnetic fcc Ni and hcp Zn.", "Our list of phases has no other structure of this formula, so none was compared.", "r²SCAN can give a metal moments that are too large, or that the real one lacks, and can choose the wrong order."], "values": {"formation_energy_eV_per_atom": -0.022, "energy_above_hull_meV_per_atom": 41, "cohesive_energy_eV_per_atom": 4.68, "band_gap_eV": 0.0, "states_at_fermi_level_per_eV_per_atom": 0.92, "unenhanced_sommerfeld_coefficient_mJ_per_K2_per_mol_of_atoms": 2.17, "density_g_per_cm3": 10.18, "volume_Å3_per_atom": 10.92, "magnetic_order": "ferromagnetic", "kind_of_order_is_decided_in_this_method": true, "net_moment_μB_per_formula_unit": 6.59, "formation_energy_with_spin_orbit_eV_per_atom": -0.021, "band_gap_with_spin_orbit_eV": 0.0, "states_at_fermi_level_with_spin_orbit_per_eV_per_atom": 0.92, "dimensions_of_bonding": 3, "is_polar": false, "nearest_neighbours_Å": {"Ni–Ni": 2.46, "Ni–Zn": 2.49, "W–Ni": 2.49}, "neighbours": {"W": "12 Ni (4 at 2.49 and 8 at 2.51 Å) [cuboctahedron]", "Ni1, Ni2 and Ni3": "12 Ni at 2.46 to 2.49 Å [cuboctahedron]", "Ni4": "2 W at 2.49 Å, 2 Zn at 2.49 Å and 8 Ni at 2.51 Å [cuboctahedron]", "Ni5": "10 Ni at 2.46 to 2.51 Å, 1 W at 2.51 Å and 1 Zn at 2.51 Å [cuboctahedron]", "Zn": "12 Ni (4 at 2.49 and 8 at 2.51 Å) [cuboctahedron]"}, "shortest_distances_of_other_pairs_Å": {"W–Zn": 3.53}, "lowest_mixture_of_other_formulas": [{"formula": "WNi6Zn", "space_group": "P4/mmm", "share_of_atoms": 0.5, "formation_energy_eV_per_atom": -0.126, "structure_is_from": "OQMD"}, {"formula": "Ni", "share_of_atoms": 0.5}], "energy_above_that_mixture_meV_per_atom": 41}, "structure": {"cell": {"a": 4.989, "c": 7.021}, "sites": [["W", "1a", 0, 0, 0], ["Ni", "1b", 0, 0, 0.5], ["Ni", "1d", 0.5, 0.5, 0.5], ["Ni", "2e", 0, 0.5, 0.5], ["Ni", "2f", 0, 0.5, 0], ["Ni", "8r", 0.2498, 0.2498, 0.2551], ["Zn", "1c", 0.5, 0.5, 0]], "relaxed_in": "r²SCAN", "before_relaxation": {"source": "a calculated one from the Alexandria database", "space_group": "P4/mmm", "cell": {"a": 5.056, "c": 7.077}, "sites": [["W", "1a", 0, 0, 0], ["Ni", "1b", 0, 0, 0.5], ["Ni", "1d", 0.5, 0.5, 0.5], ["Ni", "2e", 0, 0.5, 0.5], ["Ni", "2f", 0, 0.5, 0], ["Ni", "8r", 0.2493, 0.2493, 0.2547], ["Zn", "1c", 0.5, 0.5, 0]]}}, "run_times": {"relaxation_and_ground_state": ["The learned potential PET-OMat, first guess at the structure, which DFT may not use (16 atoms): 8 s on 4 vCPUs (AMD EPYC).", "r²SCAN single point, 17 runs (16 atoms): from 18 s (245 k-points, light settings) to 2.8 min (245 k-points, spin-polarised, light settings) on 4 vCPUs (Intel Xeon), summing to 18 min.", "r²SCAN single point, 40 runs (spin-polarised): from 17 s (32 atoms, 100 k-points, light settings) to 2.7 min (16 atoms, 245 k-points, light settings) on 16 vCPUs, summing to 32 min.", "r²SCAN relaxation, 2 runs (spin-polarised): 22 s (16 atoms, 216 k-points, 5 steps) and 1.9 min (32 atoms, 588 k-points, 4 steps) on 16 vCPUs.", "r²SCAN single point, 7 runs (16 atoms, 245 k-points, spin-polarised, light settings): 76 s to 8.2 min each on 16 vCPUs, summing to 37 min.", "r²SCAN single point, 2 runs (16 atoms, 245 k-points, spin-polarised, light settings): 7.1 to 11 min each on 4 vCPUs (Intel Xeon).", "r²SCAN single point, 3 runs (16 atoms, 245 k-points, spin-polarised, light settings): 4.3 to 5.4 min each on 32 vCPUs (Intel Xeon), summing to 15 min.", "r²SCAN single point, with its SCF unconverged (16 atoms, 245 k-points, spin-polarised, light settings): 14 min on 16 vCPUs (Intel Xeon).", "r²SCAN single point with band energies (16 atoms, 1,176 k-points, bands at 144 k-points, spin-polarised): 2.1 min on 16 vCPUs (Intel Xeon).", "r²SCAN single point with density of states (16 atoms, 108 k-points, 864-point k-mesh for the density of states, spin-polarised): 12 s on 16 vCPUs (AMD EPYC).", "r²SCAN+SOC single point with density of states (16 atoms, 108 k-points, 864-point k-mesh for the density of states): 55 s on 16 vCPUs (AMD EPYC).", "Together these used 34 vCPU-hours."]}}